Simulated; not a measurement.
{"formula": "CaMg14Ti", "space_group": "Pm", "property": "orbital make-up of the electronic states", "method": {"name": "r²SCAN, with Löwdin's projections of the states", "program": "our DFT code", "known_error": "In our tests on 61 crystals, our DFT code and VASP agreed within 0.05 eV on a centre and 1 point on a share nine times in ten, but another choice of orbitals often changes a share by 10 to 60% of itself, and typically moves a centre by 0.1 eV, or by 0.3 for an early metal's d and 0.7 for a metal's p."}, "notes": ["Our DFT code projects the states on free atoms' orbitals, made orthogonal by Löwdin's method, and our own script averages over energy, so counts and shares are approximate.", "A shell's centre is the mean energy of the middle 80% of its filled states, over all its element's atoms, and its marks are the means around their 10% and 90% points. Its count includes its share of the bonds, so a formally empty shell has one too.", "Energies are from the Fermi level, and states are counted down to −17 eV. A shell may have gaps between its marks, so its centre is a mean and needn't be a level. Weight in a distant band can pull a mark far out, and the centre too.", "Densities of states are of both spins, and are converged to about 5%, except beside narrow peaks and in dips. Those at the Fermi level are averaged over about 0.1 eV, so beside a steep edge they take in its tail.", "The empty d shell of Ca is projected on for the shares, and not for the counts.", "The d shell of Ca is wide enough to take in part of the neighbours' states, so its weight at the Fermi level can be too high.", "The remaining notes are on the crystal's structure and ground state.", "A non-collinear magnetic order, of which none was calculated, may be lower.", "r²SCAN can give a metal moments that are too large, or that the real one lacks, and can choose the wrong order."], "caution": "Some of these results are doubtful; see the notes after them.", "values": {"filled_shells": {"Ti 3d": {"electrons_per_atom": 3.3, "centre_eV": -0.83, "lower_mark_eV": -2.1, "upper_mark_eV": -0.2}}, "states_at_the_fermi_level_per_eV_per_atom": 0.39, "mean_states_per_eV_per_atom_in_ranges_from_the_fermi_level": {"−1.5 to 0 eV": 0.51, "−0.3 to 0 eV": 0.42, "0 to 0.3 eV": 0.45, "0 to 1.5 eV": 0.51}, "shares_at_the_fermi_level_percent": {"Ti 3d": 17, "Ca 3d": 10, "the rest": 72}, "states_at_the_fermi_level_per_eV_per_atom_of_its_element": {"Ca 3d": 0.64, "Ti 3d": 1.1}}, "structure": {"cell": {"a": 6.291, "b": 10.288, "c": 6.311, "beta": 114.15}, "sites": [["Ca", "1a", 0, 0, 0], ["Mg", "1a", 0.0287, 0, 0.5082], ["Mg", "1a", 0.5193, 0, 0.4904], ["Mg", "1b", 0.0293, 0.5, 0.9637], ["Mg", "1b", 0.0434, 0.5, 0.468], ["Mg", "1b", 0.53, 0.5, 0.9681], ["Mg", "1b", 0.5477, 0.5, 0.4679], ["Mg", "2c", 0.22, 0.2494, 0.7829], ["Mg", "2c", 0.2408, 0.2582, 0.286], ["Mg", "2c", 0.7061, 0.256, 0.7732], ["Mg", "2c", 0.73, 0.241, 0.2738], ["Ti", "1a", 0.4961, 0, 0.9852]], "relaxed_in": "r²SCAN", "starting_structure": "a calculated one from the Alexandria database"}, "ground_state": {"method": "r²SCAN", "program": "our DFT code", "energy_above_hull_meV_per_atom": 86, "magnetic_order": "antiferromagnetic"}, "notes_on_the_results": {"notes": ["Within 1.5 eV of the Fermi level the density of states, per eV and atom and averaged over about 0.1 eV, is highest (0.66) at −0.70 eV. Within 1.5 eV of the Fermi level it is lowest (0.38) at −0.05 eV.", "The rest of the states lies in shells that aren't named, such as most elements' outer s, or in no orbital, as between the atoms. At the Fermi level it is so large that the named shells are a poor description. Most metals' empty p shells aren't projected on, so their neighbours' counts and shares take in part of that weight.", "The remaining notes are on the crystal's structure and ground state.", "The crystal's relaxation began in space group Amm2 with 16 atoms in the primitive cell, and didn't keep that symmetry."]}, "run_times": {"this_property": ["Our DFT code, r²SCAN single point with density of states, 2 runs (32 atoms, 72 k-points, 462-point k-mesh for the density of states, spin-polarised): 6.1 to 8.0 min each on 16 vCPUs (AMD EPYC).", "Of these, the runs added for the analysis of the shells (methods run: r²SCAN) used 98 vCPU-minutes.", "Of these, the runs added for the analysis of the Fermi level (methods run: r²SCAN) used 2.1 vCPU-hours.", "A calculation may also rest on runs that weren't added for it."]}}